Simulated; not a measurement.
{"layers_of": "N(CH3)3", "formula": "C3H9N", "series": "Only the coverage changes.", "face": "RhAl(110)", "about": "Part of a network of reactions for the thermal atomic layer deposition of RhAl on itself. The slab was cut from the crystal at rev-vdW-DF2's lattice (a = 2.990 Å), and is 6.4 Å thick, with its lowest 50% of atoms held and Al and Rh outermost. In rev-vdW-DF2 it had the lowest surface energy of 8 endings of 5 low-index faces that aren't polar, each in its smallest cell, at chemical potentials midway between those of the film's equilibria with its two neighbouring solids. In rev-vdW-DF2's tests of this slab with Cl, CO and an adatom, a finer k-mesh than the energies' moved an energy of adsorption by up to 0.04 eV (2.3%), a wider cell (where the site was the same) by 0.009 eV (0.5%), and more held layers by 0.06 eV (3.7%), where the percentages are of those energies' mean size.", "method": "Plane-wave PAW DFT in our DFT code. rev-vdW-DF2 made the structures and vibrations, from starts that learned potentials proposed, and r²SCAN+rVV10, optB88-vdW and RPBE are single points on those structures. optB88-vdW is close kin to rev-vdW-DF2, so their agreement shows little. RPBE has no dispersion, so it binds large fragments too weakly, to the slab and to each other. A star marks what is adsorbed. Energies are electronic, with no zero-point energy unless they say so. PET-MAD ran with D3 dispersion. The slab is Al32Rh32, with its lowest 32 atoms held, in a cell of 1.01 nm² by 25 Å, with a dipole correction. Its k-mesh is 2×2 shifted for structures and 3×3 for energies, which are extrapolated from a Gaussian smearing of 0.2 eV. Each energy had a search for lower electronic states. rev-vdW-DF2's also tested for a magnet, and the other methods have spin only where it found one. Each layer is the lowest that was found with every copy whole and touching the slab, and with no atom of the slab over about 1.8 Å from its site. It has to repeat with the cell, so an order that doesn't fit is missed. Copies may not come within bonding distance, of about 1.25 single bonds, except by metal, Si or B atoms, or as bare P. Nothing here tests a layer against breaking up, or against a compound of the film.", "known_errors": ["Against 9 binding energies of H, O and small molecules on Ru, Rh and Ir, derived from measurements, the mean absolute error was 0.33 eV (29% of the mean size) in rev-vdW-DF2, 0.49 (43%) in r²SCAN+rVV10, 0.33 (29%) in optB88-vdW and 0.29 (25%) in RPBE. In rev-vdW-DF2, all of them were too strong. RPBE's error is mostly that of NH₃ and two alkanes, which it binds too weakly or not at all. In rev-vdW-DF2, 7 differences between them of over 0.2 eV (0.61 on average) were 25% off, and 100% had the right sign. So rev-vdW-DF2 missed our pass mark (0.2 eV and 25%, with differences under 50% off and 85% right in sign). Trends between faces are barely tested. No measured case had a halogen, a precursor or a large ligand, or was on Mo or a compound.", "Against the 7 densest layers seen in vacuum on Ru and Rh, the mean absolute error was 0.10 of a layer (17% of the mean size) in rev-vdW-DF2, 0.14 (23%) in r²SCAN+rVV10, 0.10 (17%) in optB88-vdW and 0.08 (14%) in RPBE. Ours end where one more molecule binds by under 30 kT, partly at assumed temperatures, and Cl's and Br's were 56% and 31% too dense in rev-vdW-DF2, though slow sticking may limit the measured ones. Against 2 measured falls of binding with coverage on Ru, the mean absolute error was 0.18 eV (41% of the mean size) in rev-vdW-DF2, 0.15 (34%) in r²SCAN+rVV10, 0.18 (40%) in optB88-vdW and 0.07 (16%) in RPBE. So rev-vdW-DF2 met our pass mark (20% in the layers, and 0.2 eV and 50% in the falls). No measured case was of a large ligand, or on Mo or a compound.", "For 42 random fragments and faces, a search twice as long from another seed differed by 0.010 eV a copy on average over 216 counts (4% of their mean change with coverage), and 0.24 at worst, where no atom of the slab had moved by over 0.8 Å. Where one had, it was 0.037 eV a copy on average over 69 counts (11% of their mean change with coverage), and 0.23 at worst.", "In 54 random cases with no spin in the narrower cells, VASP's r²SCAN+rVV10 gave the changes in a copy's mean energy with coverage within 0.011 eV of this program's on average (2.4% of their mean size), and 0.05 eV at worst."], "search": "At each count the learned potential PET-MAD began 80 to 96 relaxations, of ordered and random arrangements and of changes to the lowest. Another learned potential also ranked the lowest, with short anneals. DFT relaxed up to 5 of each count, and a lower one may exist.", "reaction": "N(CH3)3(g) → N(CH3)3*", "how_to_read": "A further copy's energy is the mean for those added since the row before. Structures have z from the clean slab's highest atom, and leave out H. Distances between copies leave out H.", "clean_face_in_rev-vdW-DF2": {"sides_Å": [[10.36, 0.0], [-3.45, 9.76]], "repeats_of_its_smallest_cell": 8, "work_function_eV": 5.05, "highest_atoms_Å": "Al 6.90 6.10 -2.19; Al 1.73 6.10 -2.19; Al 5.18 3.66 -2.19; Al 8.63 1.22 -2.19; Al 0.00 3.66 -2.19; Al 3.45 1.22 -2.19; Al 3.45 8.54 -2.19; Al -1.73 8.54 -2.19; Rh 4.32 6.10 -2.25; Rh -0.86 6.10 -2.25; Rh 2.59 3.66 -2.25; Rh 6.04 1.22 -2.25; Rh 7.77 3.66 -2.25; Rh 0.86 1.22 -2.25; Rh 0.86 8.54 -2.25; Rh 6.04 8.54 -2.25; Al 5.18 7.32 0.00; Al 0.00 7.32 0.00; Al 3.45 4.88 0.00; Al 6.91 2.44 0.00; Al -1.72 4.88 0.00; Al 1.73 2.44 0.00; Al 5.18 0.00 0.00; Al 0.00 0.00 0.00; Rh 6.04 4.88 -0.18; Rh 0.87 4.88 -0.19; Rh 4.32 2.44 -0.19; Rh 7.77 0.00 -0.19; Rh -0.86 2.44 -0.18; Rh 2.59 0.00 -0.19; Rh 2.59 7.32 -0.19; Rh -2.59 7.32 -0.19"}, "layers": [{"copies": 1, "per_nm²": 1.0, "each_further_copy_eV": {"rev-vdW-DF2": -1.03, "r²SCAN+rVV10": -1.13, "optB88-vdW": -1.12, "RPBE": -0.12, "range": "1.01 eV, 119% of their mean size (0.10 eV without RPBE)", "signs": "agree"}, "in_rev-vdW-DF2": {"copies_by_their_bonds": {"N to 1 Al": 1}, "bonds_to_the_slab_Å": {"N–Al": "2.20"}, "mean_bader_charge_e": -0.09, "work_function_eV": 3.91, "largest_move_of_a_slab_atom_Å": 0.37, "structure_Å": "C 0.66 3.34 3.08; N 1.72 2.45 2.57; C 1.49 1.08 3.08; C 3.03 2.92 3.07"}}, {"copies": 2, "per_nm²": 2.0, "each_further_copy_eV": {"rev-vdW-DF2": -0.84, "r²SCAN+rVV10": -0.92, "optB88-vdW": -0.95, "RPBE": 0.16, "range": "1.11 eV, 155% of their mean size (0.11 eV without RPBE)", "signs": "differ, but only by RPBE's"}, "mean_of_all_copies_eV": {"rev-vdW-DF2": -0.93, "r²SCAN+rVV10": -1.02, "optB88-vdW": -1.04, "RPBE": 0.02}, "in_rev-vdW-DF2": {"copies_by_their_bonds": {"N to 1 Al": 2}, "bonds_to_the_slab_Å": {"N–Al": "2.26"}, "to_the_nearest_other_copy_Å": "3.84", "mean_bader_charge_e": -0.11, "work_function_eV": 3.21, "largest_move_of_a_slab_atom_Å": 0.34, "structure_Å": "C 0.75 6.13 3.08; N -0.01 7.30 2.60; C 0.61 8.53 3.12; C -1.40 7.22 3.08; C 7.68 1.27 3.08; N 6.90 2.42 2.60; C 7.49 3.67 3.12; C 5.51 2.32 3.08"}}, {"copies": 3, "per_nm²": 3.0, "each_further_copy_eV": {"rev-vdW-DF2": -0.23, "r²SCAN+rVV10": -0.31, "optB88-vdW": -0.36, "RPBE": 0.99, "range": "1.35 eV, 286% of their mean size (0.13 eV without RPBE)", "signs": "differ, but only by RPBE's"}, "mean_of_all_copies_eV": {"rev-vdW-DF2": -0.7, "r²SCAN+rVV10": -0.78, "optB88-vdW": -0.81, "RPBE": 0.34}, "in_rev-vdW-DF2": {"copies_by_their_bonds": {"N to 1 Al": 2, "no bond to the slab": 1}, "bonds_to_the_slab_Å": {"N–Al": "2.36 to 2.43"}, "to_the_nearest_other_copy_Å": "3.29 to 3.81", "mean_bader_charge_e": -0.08, "work_function_eV": 2.96, "largest_move_of_a_slab_atom_Å": 0.38, "structure_Å": "C 4.47 -0.99 3.23; N 5.56 -0.18 2.69; C 6.84 -0.81 3.02; C 5.52 1.18 3.26; C 1.61 1.75 3.46; N 1.62 3.03 2.74; C 2.76 3.85 3.17; C 0.38 3.75 3.03; C -1.80 6.22 3.03; N -2.93 6.99 2.50; C -2.93 8.33 3.10; C -4.17 6.29 2.89"}}], "denser_layers": "With 4 copies DFT's relaxations left no such layer: a copy rose out of contact with the slab (2 starts). So the last row is where the search ended, and a real layer may saturate before or after it.", "whether_the_methods_agree_on_further_copies": {"margin_eV": 0.05, "on_each_member's_sign": {"agree": 1, "disagree": 2}, "on_each_pair's_order": {"agree": 3, "disagree": 0}}, "run_times": ["a search for a fragment's layers with the learned potential PET-MAD (142 atoms): 1,821 s on 16 vCPUs (AMD EPYC).", "anneals by molecular dynamics, and relaxations with a learned potential, and not DFT, 4 runs (77 to 116 atoms): 68 to 94 s each on one shared H100.", "relaxations with a learned potential, and not DFT, 4 runs (77 to 116 atoms): 1 to 4 s each on one shared H100.", "rev-vdW-DF2 relaxation of a slab in our DFT code, 17 runs (64 to 116 atoms): 21 to 264 s each on 16 vCPUs (AMD EPYC, Intel Xeon).", "rev-vdW-DF2 single point on a slab in our DFT code, with a search for lower electronic states, 5 runs (64 to 103 atoms): 12 to 227 s each on 16 vCPUs (AMD EPYC).", "r²SCAN+rVV10 single point on a slab in our DFT code, with a search for lower electronic states, 4 runs (64 to 103 atoms): 72 to 453 s each on 16 vCPUs (AMD EPYC, Intel Xeon).", "optB88-vdW single point on a slab in our DFT code, with a search for lower electronic states, 4 runs (64 to 103 atoms): 21 to 53 s each on 16 vCPUs (AMD EPYC).", "RPBE single point on a slab in our DFT code, with a search for lower electronic states, 4 runs (64 to 103 atoms): 18 to 49 s each on 16 vCPUs (AMD EPYC)."]}